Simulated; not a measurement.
{"formula": "CsZn4As3", "space_group": "P4/mmm", "property": "orbital make-up of the electronic states", "method": {"name": "r²SCAN, with Löwdin's projections of the states", "program": "our DFT code", "known_error": "In our tests on 61 crystals, our DFT code and VASP agreed within 0.05 eV on a centre and 1 point on a share nine times in ten, but another choice of orbitals often changes a share by 10 to 60% of itself, and typically moves a centre by 0.1 eV, or by 0.3 for an early metal's d and 0.7 for a metal's p."}, "notes": ["Our DFT code projects the states on free atoms' orbitals, made orthogonal by Löwdin's method, and our own script averages over energy, so counts and shares are approximate.", "A shell's centre is the mean energy of the middle 80% of its filled states, over all its element's atoms, and its marks are the means around their 10% and 90% points. Its count includes its share of the bonds, so a formally empty shell has one too.", "In our tests against measurement (in arXiv:1505.05245 and arXiv:2007.11150), r²SCAN put the d states of Zn and Cd 1.6 to 3.2 eV too high.", "Energies are from the valence-band top, and states are counted down to −17 eV. A shell may have gaps between its marks, so its centre is a mean and needn't be a level. Weight in a distant band can pull a mark far out, and the centre too.", "The shares of the highest filled and the lowest empty state are means over any states that are degenerate with them. Those within 0.3 eV can differ, since a flatter band nearby can outweigh that state.", "The empty d shell of Cs isn't projected on, so the other atoms' shares take in part of that weight.", "These states are calculated without spin–orbit coupling, which would split Cs 5p."], "caution": "Some of these results are doubtful; see the notes after them.", "values": {"filled_shells": {"Cs 5p": {"electrons_per_atom": 6.0, "centre_eV": -9.43, "lower_mark_eV": -9.7, "upper_mark_eV": -9.1}, "Zn 3d": {"electrons_per_atom": 10.0, "centre_eV": -7.5, "lower_mark_eV": -7.8, "upper_mark_eV": -7.2}, "As 4s": {"electrons_per_atom": 1.8, "centre_eV": -10.88, "lower_mark_eV": -12.2, "upper_mark_eV": -5.3}, "As 4p": {"electrons_per_atom": 4.7, "centre_eV": -2.79, "lower_mark_eV": -6.3, "upper_mark_eV": -0.9}}, "shares_within_0.3_eV_of_the_valence_band_top_percent": {"As 4p": 92, "Zn 3d": 5, "the rest": 3}, "shares_within_0.3_eV_of_the_conduction_band_bottom_percent": {"As 4p": 4, "Zn 3d": 1, "the rest": 95}, "shares_of_the_highest_filled_state_percent": {"As 4p": 93, "Zn 3d": 5, "the rest": 2}, "shares_of_the_lowest_empty_state_percent": {"Zn 3d": 1, "the rest": 99}}, "structure": {"cell": {"a": 4.171, "c": 10.708}, "sites": [["Cs", "1a", 0, 0, 0], ["Zn", "4i", 0, 0.5, 0.3473], ["As", "1b", 0, 0, 0.5], ["As", "2h", 0.5, 0.5, 0.2206]], "relaxed_in": "r²SCAN", "starting_structure": "a measured one from the Crystallography Open Database"}, "ground_state": {"method": "r²SCAN", "program": "our DFT code", "energy_above_hull_meV_per_atom": 0, "magnetic_order": "none"}, "notes_on_the_results": {"notes": ["The highest energy at which Cs 5p holds most of the states is −9.02 eV, and the next band begins 0.85 eV above that.", "The rest of the states lies in shells that aren't named, such as most elements' outer s, or in no orbital, as between the atoms. At the conduction-band bottom it is so large that the named shells are a poor description. Most metals' empty p shells aren't projected on, so their neighbours' counts and shares take in part of that weight.", "The remaining notes are on the crystal's structure and ground state.", "Learned potentials relaxed some other structures of this formula and put them higher, and DFT didn't calculate them, so one may still be lower.", "In r²SCAN, a gap as narrow as this crystal's is often half the real one, or less."]}, "run_times": {"this_property": ["Our DFT code, r²SCAN single point with density of states (8 atoms, 147 k-points, 1,014-point k-mesh for the density of states): 12 s on 16 vCPUs (AMD EPYC)."]}}